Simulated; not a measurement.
{"formula": "KAu3S2", "space_group": "P-3m1", "property": "spin–orbit splittings at the band edges", "method": {"name": "r²SCAN with spin–orbit coupling", "program": "dft", "known_error": "In our tests on 11 semiconductors with no atom heavier than tellurium, r²SCAN's split-off energies were typically 5% under the measured ones (in Carrier and Wei, arXiv:cond-mat/0403409), while its gaps are usually too narrow, and its spin splittings have had only one test against measurement (Sakano et al., arXiv:1205.3005)."}, "notes": ["The bands, and so the gap, were made self-consistent with spin–orbit coupling, with no atom moved.", "The crystal has an inversion, which with time reversal keeps every level twofold, so no band's spins are split.", "The remaining notes are on the crystal's structure and ground state.", "The gap in r²SCAN+rVV10 is typically 20 to 30% too narrow, by our tests.", "With spin–orbit coupling a gap in r²SCAN+rVV10 is usually too narrow, so it needn't be nearer the real one than the gap without."], "caution": "The crystal's structure or ground state is in some doubt; see the notes after the results.", "structure": {"cell": {"a": 5.961, "c": 4.959}, "sites": [["K", "1a", 0, 0, 0], ["Au", "3f", 0.5, 0, 0.5], ["S", "2d", "1/3", "2/3", 0.1791]], "relaxed_in": "r²SCAN+rVV10", "starting_structure": "a calculated one, made by putting other elements into a structure from the Materials Project or the Crystallography Open Database and relaxing it with the learned potential PET-OMat"}, "values": {"r²SCAN_gap_without_the_coupling_eV": 1.63, "r²SCAN_gap_with_the_coupling_eV": 1.41, "valence_top_at": "A", "conduction_bottom_at": "Γ", "valence_spin_splitting_meV": 0, "valence_spin_splitting_coefficient_α_eV_Å": 0, "conduction_spin_splitting_meV": 0, "conduction_spin_splitting_coefficient_α_eV_Å": 0}, "ground_state": {"method": "r²SCAN+rVV10", "program": "dft", "energy_above_hull_meV_per_atom": 31, "magnetic_order": "none"}, "notes_on_the_results": {"notes": ["Without the coupling, neither edge is a threefold level that lies clear of the other bands, so no split-off energy is given.", "The remaining notes are on the crystal's structure and ground state.", "The crystal lies 31 meV per atom above another structure of this formula, one from our own calculations in space group P2_1/m."]}, "run_times": {"this_property": ["r²SCAN single point, 2 runs (6 atoms): 8 s (80 k-points) and 15 s (384 k-points) on 4 vCPUs (Intel Xeon).", "r²SCAN single point with band energies, 2 runs (6 atoms, 80 k-points): 11 s (bands at 18 k-points) and 16 s (bands at 68 k-points) on 4 vCPUs (Intel Xeon).", "r²SCAN+SOC single point with band energies (6 atoms, 80 k-points, with a search for the band edges over many further k-points): 11 s on 16 vCPUs (Intel Xeon).", "Together these used 6.3 vCPU-minutes."]}}